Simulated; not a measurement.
{"material": "amorphous Hf₀.₈Al₀.₂O₁.₁₆N₀.₅ on GaN", "family": "amorphous insulators on GaN and silicon carbide", "design": {"channel": "GaN", "host": "Hf", "guest": "Al", "share": 0.2, "nitrogen": 0.3}, "what": "band alignment of amorphous Hf₀.₈Al₀.₂O₁.₁₆N₀.₅ on GaN(0001)", "method": "The line-up is the mean of 10 stacks in r²SCAN, and the insulator's edges are the median of 6 vibrating cells in dielectric-dependent PBE0. All were quenched with the learned potential PET-MAD. The channel's edges are HSE06's, with spin–orbit coupling. The code is our DFT code, but for the channel's lattice and spin–orbit shift and the permittivity, which are VASP's. The interfaces are abrupt, with no interlayer. A stack has a gap if r²SCAN gives it over 0.3 eV at its one k-point. The others are averaged in, and the barriers are unsound if they are the majority. The optical permittivity is from r²SCAN in VASP.", "check_against_measurements": {"summary": "Barriers for holes were compared with 18 photoemission values from three groups, mostly of simple oxides on GaN. A change of insulator within one group's values was 0.63 eV off, against 1.03 eV for predicting no change, but among the metal oxides alone it was hardly better than predicting no change. Barriers for electrons failed the same check (1.6 eV off, no better than no change), and oxynitrides, the interface's own dipole and the other properties are unchecked.", "properties": {"barrier for holes": {"bar": "missed, with an error in a change of 0.63 eV, where 0.5 was allowed and predicting no change gives 1.03", "least_change_taken_as_resolved": "0.65 eV"}}, "failed": {"barrier for electrons": "an error in a change of 1.63 eV, against a bar of 0.50 and 1.60 for predicting no change"}}, "known_limit": "Against 12 measured cases on GaN and SiC, ten of this method's conduction edges were within about 0.8 eV, as often high as low. MgO's was about 3 eV too low, and that of an oxide of Al and Ti 1.5 eV too high. So a change in the barrier for electrons between insulators was no better than predicting none.", "caveats": ["By our own rule, a cell is partly crystallised if its cations' strongest Bragg peak is over half a perfect crystal's. Glassy ones have 0.15 to 0.4 of it, and some lie between.", "The hybrid's gaps of these glasses can miss those of real films by about 2 eV either way. Silica's is 9.9 eV against a measured 8.9 (Afanas'ev and Stesmans, 2000), and MgO's barriers on GaN are 2.3 eV for holes and 0.1 for electrons, against a measured 1.2 and 2.8 (Supardan and colleagues, 2019)."], "against_photoemission": "This very pair wasn't compared. In the check's HfO₂ on GaN, the barrier for holes is 0.31 eV above the median of 2 series of measurements (whose values span 1.3 eV). Nitrogen moves the valence edge, and this design may miss by another amount.", "percent_of_stacks_with_a_gap": 100.0, "channel_gap_ev": 3.154, "values": {"electron_barrier_ev": 0.999, "hole_barrier_ev": 0.17, "insulator_gap_ev": 4.323, "density_g_cm3": 8.576, "optical_permittivity": 4.804}, "standard_errors_of_sampling": {"electron_barrier_ev": 0.108, "hole_barrier_ev": 0.078, "insulator_gap_ev": 0.109, "density_g_cm3": 0.084, "optical_permittivity": 0.059}, "partly_crystallised_but_counted_with_the_rest": {"stacks": "0 of 10", "cells_of_the_glass": "0 of 6"}, "definitions": "The barrier for holes is the channel's valence edge less the insulator's, and that for electrons is the insulator's conduction edge less the channel's. By our own rule, the glass's valence edge passes over one filled level for every 20 anions, which in oxides usually puts it 0.2 to 0.7 eV under the highest, and with nitrogen can put it further. Its conduction edge passes over up to as many empty levels that are spread over fewer than ten atoms.", "run_times": ["r²SCAN and HSE06 on the channel's crystal in our DFT code (4 atoms): 11 s on 16 vCPUs (Intel Xeon).", "melt, quench and vibrations of the glass with PET-MAD, 6 runs (106 atoms): 945 to 2,847 s each on 4 vCPUs (AMD EPYC, Intel Xeon).", "r²SCAN relaxation of the glass in our DFT code, 6 runs (106 atoms): 215 to 670 s each on 16 vCPUs (AMD EPYC, Intel Xeon).", "levels of the glass in our DFT code, once with HSE06 and twice with dielectric-dependent PBE0, 6 runs (106 atoms): 436 to 1,176 s each on 16 vCPUs (AMD EPYC, Intel Xeon).", "melt and quench of the insulator on the channel with PET-MAD, 10 runs (282 atoms): 505 to 1,475 s each on 16 vCPUs (AMD EPYC, Intel Xeon).", "r²SCAN relaxation of the stack in our DFT code, 10 runs (372 atoms): 505 to 1,311 s each on 16 vCPUs (Intel Xeon)."]}